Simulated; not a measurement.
{"formula": "InOF", "space_group": "Pbcm", "property": "orbital make-up of the electronic states", "method": {"name": "r²SCAN, with Löwdin's projections of the states", "program": "our DFT code", "known_error": "In our tests on 61 crystals, our DFT code and VASP agreed within 0.05 eV on a centre and 1 point on a share nine times in ten, but another choice of orbitals often changes a share by 10 to 60% of itself, and typically moves a centre by 0.1 eV, or by 0.3 for an early metal's d and 0.7 for a metal's p."}, "notes": ["Our DFT code projects the states on free atoms' orbitals, made orthogonal by Löwdin's method, and our own script averages over energy, so counts and shares are approximate.", "A shell's centre is the mean energy of the middle 80% of its filled states, over all its element's atoms, and its marks are the means around their 10% and 90% points. Its count includes its share of the bonds, so a formally empty shell has one too.", "What a shell has below the lowest energy that is counted, as in the 2s bands of N, O and F, is left out, so its count can be short.", "Energies are from the valence-band top, and states are counted down to −12 eV, or −17 for In 5s. A shell may have gaps between its marks, so its centre is a mean and needn't be a level. Weight in a distant band can pull a mark far out, and the centre too.", "The shares of the highest filled and the lowest empty state are means over any states that are degenerate with them. Those within 0.3 eV can differ, since a flatter band nearby can outweigh that state.", "The rest of the states lies in shells that aren't named, such as most elements' outer s, or in no orbital, as between the atoms.", "These states are calculated without spin–orbit coupling, which would split In 5p.", "The remaining notes are on the crystal's structure and ground state.", "The gap of an oxide of Zn, Cd, In or tetravalent Sn in r²SCAN is often half the real one."], "caution": "The crystal's structure or ground state is in some doubt; see the notes after the results.", "structure": {"cell": {"a": 5.034, "b": 5.412, "c": 5.533}, "sites": [["In", "4d", 0.1862, 0.0223, 0.25], ["O", "4c", 0.9648, 0.25, 0], ["F", "4d", 0.433, 0.364, 0.25]], "relaxed_in": "r²SCAN", "starting_structure": "a calculated one from the Alexandria database"}, "values": {"filled_shells": {"In 5s": {"electrons_per_atom": 0.5, "centre_eV": -5.04, "lower_mark_eV": -6.3, "upper_mark_eV": -2.7}, "In 5p": {"electrons_per_atom": 0.6, "centre_eV": -3.46, "lower_mark_eV": -5.2, "upper_mark_eV": -1.5}, "O 2p": {"electrons_per_atom": 4.9, "centre_eV": -2.05, "lower_mark_eV": -4.7, "upper_mark_eV": -0.5}, "F 2p": {"electrons_per_atom": 5.6, "centre_eV": -3.63, "lower_mark_eV": -5.4, "upper_mark_eV": -2.4}}, "shares_within_0.3_eV_of_the_valence_band_top_percent": {"O 2p": 95, "the rest": 4}, "shares_within_0.3_eV_of_the_conduction_band_bottom_percent": {"In 5s": 66, "In 5p": 5, "O 2p": 4, "F 2p": 2, "the rest": 22}, "shares_of_the_highest_filled_state_percent": {"O 2p": 97, "the rest": 3}, "shares_of_the_lowest_empty_state_percent": {"In 5s": 73, "In 5p": 2, "F 2p": 1, "O 2p": 1, "the rest": 23}}, "ground_state": {"method": "r²SCAN", "program": "our DFT code", "energy_above_hull_meV_per_atom": 37, "magnetic_order": "none"}, "notes_on_the_results": {"notes": ["The remaining notes are on the crystal's structure and ground state.", "The crystal lies 37 meV per atom above another structure of this formula, one from the Materials Project in space group Fddd."]}, "run_times": {"this_property": ["Our DFT code, r²SCAN single point with density of states (12 atoms, 5×5×5 k-mesh, 1,100-point k-mesh for the density of states): 28 s on 16 vCPUs (Intel Xeon)."]}}